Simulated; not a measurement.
{"formula": "Li4AmSb2", "space_group": "R-3m", "property": "magnetic ground state among collinear orders", "method": {"name": "r²SCAN", "program": "dft", "known_error": "On compounds of Ce, Yb and the actinides in our tests, it told rightly whether a magnet has a net moment or is an antiferromagnet in 29 of 41, and gave moments to 30 of 43 that have no magnetic order."}, "notes": ["The moments are spins alone, and a site's is that within a sphere whose radius is about 0.4 of its atom's shortest bond.", "The values with spin–orbit coupling rest on a further run, with no atom moved and the spins started along c. All the others leave it out.", "The polarisation is averaged over about 0.1 eV.", "Nearly all the compounds of Am from which the hull is built are copies of like elements' compounds, so a missing competing phase is likelier than usual.", "A partly filled 5f shell has several states in r²SCAN, and a calculation can end in one that is up to 0.1 eV per atom above the lowest, with another gap and another ranking of the magnetic orders. In our tests, r²SCAN's volumes for metals with moments on americium ran from 4 to 15% too large. In our tests against measurement, r²SCAN bound trivalent americium too weakly, by about 0.8 eV for each Am atom, and tetravalent by 0.4. So it can make americium divalent where it really isn't.", "The moments on americium are the spins alone, without the orbital moment. In trivalent americium, the usual kind, the orbital moment cancels the spin, so americium may really have no moment.", "r²SCAN can give a metal moments that are too large, or that the real one lacks, and can choose the wrong order."], "caution": "Some of these results are doubtful; see the notes after them.", "values": {"magnetic_order": "ferromagnetic", "kind_of_order_is_decided_in_this_method": true, "net_moment_μB_per_formula_unit": 7.0, "magnetisation_T": 0.52, "site_moments_μB": {"Am": 6.71, "Sb": -0.05}, "spin_polarisation_at_fermi_level_percent": 100, "whole_band_gap_of_the_insulating_spin_eV": 1.16, "with_spin_orbit": {"sizes_of_spin_moments_μB": {"Am": 6.49}, "net_spin_moment_μB_per_formula_unit": 6.86}, "without_it_on_the_same_k_points": {"sizes_of_spin_moments_μB": {"Am": 6.71}, "net_spin_moment_μB_per_formula_unit": 7.0}, "list_of_orders": [{"order": "parallel spins", "energy_meV_per_magnetic_atom": 0}, {"order": "spins opposed in none of the Am–Am pairs at 4.67 Å and all at 8.68 Å", "energy_meV_per_magnetic_atom": 6.6}, {"order": "spins opposed in 1/3 of the Am–Am pairs at 4.67 Å and 1/6 at 8.68 Å", "energy_meV_per_magnetic_atom": 25}, {"order": "spins opposed in 2/3 of the Am–Am pairs at 4.67 Å and 1/3 at 8.68 Å", "energy_meV_per_magnetic_atom": 36}]}, "structure": {"cell": {"a": 4.669, "c": 24.738}, "sites": [["Li", "6c", 0, 0, 0.1364], ["Li", "6c", 0, 0, 0.425], ["Am", "3a", 0, 0, 0], ["Sb", "6c", 0, 0, 0.2512]], "relaxed_in": "r²SCAN", "starting_structure": "a guess, made by putting other elements into another crystal's structure, with its cell estimated from like compounds, by learned potentials and a fit to DFT's volumes"}, "ground_state": {"method": "r²SCAN", "program": "dft", "energy_above_hull_meV_per_atom": 13}, "notes_on_the_results": {"notes": ["By their coarse meshes of k-points, the list's energies can be several meV off.", "This is the lowest state found from five collinear starts. The list's distances and energies, per Am, are from rougher runs with fewer k-points, on the structure relaxed from parallel spins. With the full k-points, and relaxed only where that promised a gain, the best other state lies 6.5 meV per Am higher. The list leaves out further states, from +36 up.", "It is a half-metal, with its gap in the minority spin. DFT can miss strong correlation in the 5f bands of americium, so the real states at the Fermi level may be quite different.", "Spin–orbit coupling takes the ground state's density of states at the Fermi level from 0.12 to 0.41 per eV per atom."]}}